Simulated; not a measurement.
{"material": "amorphous Co₆₅Hf₁₈Nb₁₀Ta₇", "nominal_atomic_percent": {"Co": 65.0, "Hf": 18.0, "Nb": 10.0, "Ta": 7.0}, "how_its_cells_were_made": "The learned potential PET-OMat-S 1.0 cooled 4 melts of about 100 atoms (starting temperature 1900 to 2100 K) at 15 to 17 K/ps, with its pressure corrected to DFT's, to 45% of their starting temperature, and then to 300 K in a few ps. VASP, in r²SCAN at one k-point, with collinear spin from a ferromagnetic start, then relaxed each glass's atoms and volume at 0 K. So fast a quench leaves more disorder than a real glass has, and the composition may really crystallise or unmix.", "cell": "Number 4 of 4. One cell's values scatter about the glass's.", "atoms_in_the_cell": {"Co": 65, "Hf": 18, "Nb": 10, "Ta": 7}, "structure": {"method": "A learned potential's quench, relaxed in r²SCAN by VASP.", "cubic_cell_side_angstrom": 11.121, "positions_angstrom": {"Co": [[1.01, 0.64, 5.5], [3.52, 2.41, 8.95], [5.07, 0.7, 5.06], [4.99, 3.05, 4.33], [6.0, 10.99, 7.37], [2.12, 9.14, 9.56], [0.49, 7.19, 5.9], [5.27, 5.65, 0.81], [7.38, 3.32, 3.3], [4.09, 6.35, 8.4], [8.98, 6.81, 10.96], [5.52, 6.79, 6.65], [7.83, 6.5, 7.33], [0.22, 0.54, 8.15], [10.12, 6.0, 1.65], [3.23, 8.26, 2.53], [9.2, 3.56, 4.86], [1.68, 2.63, 7.13], [2.62, 4.6, 0.41], [1.22, 9.26, 1.8], [5.42, 2.2, 10.6], [4.07, 1.14, 2.85], [4.54, 9.39, 6.07], [0.74, 3.88, 1.5], [10.46, 9.58, 8.76], [9.83, 10.96, 5.93], [7.65, 7.24, 4.92], [8.55, 8.19, 8.89], [1.45, 7.74, 3.82], [2.5, 4.17, 4.91], [10.07, 10.85, 1.77], [0.55, 5.44, 10.51], [6.22, 4.94, 8.13], [6.47, 1.21, 3.24], [8.6, 5.38, 9.22], [6.82, 8.65, 7.02], [8.2, 3.83, 7.31], [6.48, 9.49, 9.18], [4.66, 0.11, 9.7], [10.15, 8.45, 1.81], [7.03, 3.84, 10.25], [2.21, 4.55, 8.95], [6.02, 9.55, 0.31], [2.86, 1.87, 4.84], [1.24, 6.66, 1.59], [4.51, 5.37, 4.82], [10.71, 4.38, 8.4], [7.03, 0.6, 9.86], [9.67, 0.6, 10.12], [10.0, 7.31, 3.92], [5.6, 0.57, 1.03], [0.5, 2.83, 4.6], [9.8, 4.14, 11.07], [8.94, 9.49, 3.76], [8.65, 5.49, 3.57], [2.32, 0.41, 9.24], [6.23, 5.75, 3.05], [5.35, 10.02, 2.84], [10.32, 6.83, 8.32], [1.14, 4.86, 6.65], [7.57, 10.53, 2.15], [5.16, 7.8, 1.51], [10.56, 1.93, 1.07], [2.7, 3.25, 2.76], [9.71, 3.59, 2.49]], "Hf": [[0.73, 2.68, 9.9], [3.52, 0.63, 7.08], [9.36, 1.14, 3.77], [8.55, 9.69, 10.96], [6.4, 6.99, 9.94], [3.18, 7.12, 10.9], [3.43, 5.75, 2.67], [7.64, 7.78, 2.17], [1.31, 9.54, 6.98], [3.06, 10.16, 4.27], [1.29, 1.08, 2.66], [7.99, 1.79, 0.93], [3.49, 10.18, 0.83], [0.47, 5.26, 3.78], [0.11, 7.92, 10.61], [9.44, 8.53, 6.33], [0.69, 10.9, 10.98], [4.0, 4.1, 6.93]], "Nb": [[4.54, 4.44, 9.95], [9.75, 5.5, 6.13], [7.35, 1.86, 5.79], [6.05, 2.27, 8.18], [3.09, 1.97, 0.39], [7.74, 4.92, 1.22], [5.34, 7.83, 4.26], [7.06, 10.19, 5.02], [6.79, 4.84, 5.43], [4.19, 8.82, 8.34]], "Ta": [[0.13, 9.76, 4.07], [1.67, 6.85, 8.25], [2.98, 7.08, 5.68], [10.31, 2.29, 6.69], [8.89, 2.56, 9.24], [5.24, 3.28, 1.77], [8.46, 10.99, 7.93]]}}, "density": {"method": "The volume that VASP's r²SCAN gave after the learned potential's quench.", "known_error": "Against 31 measured amorphous metals it was 3% high on average, and its root-mean-square error in a change was 9%.", "g_per_cm3": 11.2}}